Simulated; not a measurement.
{"material": "amorphous Y₀.₇P₀.₃O₁.₈ on SiGe", "family": "amorphous insulators on silicon, germanium and other cubic channels", "design": {"channel": "SiGe", "host": "Y", "guest": "P", "share": 0.3, "nitrogen": 0}, "what": "one periodic stack of amorphous Y₀.₇P₀.₃O₁.₈ and SiGe(001), with two interfaces", "formula": "Y28Ge44O88P12Si44", "method": "A stack is periodic, with two abrupt interfaces on SiGe(001), and has no native oxide, interlayer, hydrogen or fixed charge. The insulator has just enough extra anions to take the electrons of the faces' cut bonds. The channel is an unstrained, ordered cell of eight atoms, and not a random alloy. The insulator was melted and quenched between the faces by the learned potential PET-MAD, with every mass set to 25 u, under restraints that keep the channel whole, its back bonds free of anions, the anions apart and the film unpolarised. Then r²SCAN relaxed it for up to about eight steps at one k-point, with the channel's inner planes held, and lined up the two sides by the potentials at their atoms. The insulator's edges are medians over 6 cells of the glass alone, which PET-MAD quenched and r²SCAN relaxed. They are from PBE0 with 1/ε∞ of exact exchange, in one snapshot of PET-MAD's zero-point and 300 K vibrations. The channel's edges are HSE06's at r²SCAN's lattice, with the valence edge raised as spin–orbit coupling raises r²SCAN's. The code is our DFT code, but for the channel's lattice and spin–orbit shift and the glass's ε∞, which are VASP's.", "check_against_measurements": {"summary": "This method failed its check, against internal photoemission from one group on 12 channels and photoemission from seven groups on silicon. Between channels, a change in the insulator's conduction edge over the channel's valence edge was 0.68 eV off (root mean square), where 0.5 was allowed and predicting no change gives 0.70. A change of insulator was 0.69 eV off for electrons, against 0.64, and 0.87 for holes, against 0.92. Without silica, both were about twice as far off as predicting no change. Against internal photoemission, the conduction edges of insulators other than silica lay 0.5 eV too low on silicon, on average, and 0.5 eV too high on germanium. Barriers for holes were 0.7 eV too high on average, and Al₂O₃'s and HfO₂'s on silicon 0.9 to 2.3 eV too high. Nine of the alloy channels weren't compared, SiGe among them. The channel's gap, which the barrier for electrons subtracts, is unchecked, as are the density, the permittivity and the bonds.", "properties": {}}, "caveats": ["The potential feels no long-range field, and it sets where the ions near the interface end up, and so the interface's dipole. Melting eight pairs again in r²SCAN moved their mean barriers by up to 0.7 eV, and the standard errors leave that out.", "A stack has a gap if r²SCAN gives it over 0.3 eV at its one k-point. The others are averaged in, and the mean is unsound if they are the majority.", "By our own rule, a cell is partly crystallised if its cations' strongest Bragg peak is over half a perfect crystal's. Glassy ones have 0.15 to 0.4 of it, and some lie between.", "The hybrid's gaps of these glasses can miss those of real films by about 2 eV either way. Silica's is 9.9 eV against a measured 8.9 (Afanas'ev and Stesmans, 2000)."], "this_stack": {"electron_barrier_ev": 2.944, "hole_barrier_ev": 3.233, "r2scan_gap_at_one_k_point_ev": 0.371}, "mean_of_all_stacks": {"electron_barrier_ev": 2.742, "hole_barrier_ev": 3.435, "percent_with_a_gap": 100.0}, "partly_crystallised": false, "strongest_bragg_peak_of_the_cations": 0.242, "mean_atom_of_the_channel_faces": {"bonds_to_insulator_anions": 2.062, "bonds_to_insulator_cations": 0.0, "bonds_along_the_face": 0.0, "share_with_under_four_bonds": 0.062}, "largest_force_left_ev_angstrom": 0.232, "quench_ps": 13.8, "structure_from_learned_potential": {"lattice_angstrom": [[11.106, 0.0, 0.0], [0.0, 11.106, 0.0], [0.0, 0.0, 30.962]], "sites_fractional": [["Si", 0.0053, 0.9362, 0.4758], ["Ge", 0.2566, 0.259, 0.4556], ["Si", 0.0404, 0.497, 0.4499], ["Ge", 0.2409, 0.7252, 0.4474], ["Si", 0.5207, 0.0121, 0.4435], ["Ge", 0.7417, 0.2158, 0.4425], ["Si", 0.4788, 0.4746, 0.4532], ["Ge", 0.7721, 0.78, 0.4425], ["Si", 0.1359, 0.3685, 0.4006], ["Ge", 0.378, 0.1308, 0.405], ["Si", 0.1131, 0.876, 0.41], ["Ge", 0.3891, 0.6179, 0.4035], ["Si", 0.6198, 0.3717, 0.4062], ["Ge", 0.9029, 0.1051, 0.404], ["Si", 0.6279, 0.8826, 0.3972], ["Ge", 0.8937, 0.6194, 0.4074], ["Si", 0.0031, 0.25, 0.3586], ["Ge", 0.2446, 0.0005, 0.3627], ["Si", 0.0046, 0.7504, 0.3603], ["Ge", 0.2521, 0.5026, 0.3578], ["Si", 0.5031, 0.2507, 0.3588], ["Ge", 0.7563, 0.0094, 0.3566], ["Si", 0.5046, 0.7496, 0.3583], ["Ge", 0.749, 0.502, 0.3624], ["Si", 0.1223, 0.125, 0.3139], ["Ge", 0.3778, 0.375, 0.3139], ["Si", 0.1223, 0.625, 0.3139], ["Ge", 0.3778, 0.875, 0.3139], ["Si", 0.6223, 0.125, 0.3139], ["Ge", 0.8778, 0.375, 0.3139], ["Si", 0.6223, 0.625, 0.3139], ["Ge", 0.8778, 0.875, 0.3139], ["Si", 0.0027, 0.0, 0.269], ["Ge", 0.2472, 0.25, 0.269], ["Si", 0.0027, 0.5, 0.269], ["Ge", 0.2472, 0.75, 0.269], ["Si", 0.5027, 0.0, 0.269], ["Ge", 0.7472, 0.25, 0.269], ["Si", 0.5027, 0.5, 0.269], ["Ge", 0.7472, 0.75, 0.269], ["Si", 0.1223, 0.375, 0.2242], ["Ge", 0.3778, 0.125, 0.2242], ["Si", 0.1223, 0.875, 0.2242], ["Ge", 0.3778, 0.625, 0.2242], ["Si", 0.6223, 0.375, 0.2242], ["Ge", 0.8778, 0.125, 0.2242], ["Si", 0.6223, 0.875, 0.2242], ["Ge", 0.8778, 0.625, 0.2242], ["Si", 0.0027, 0.25, 0.1793], ["Ge", 0.2472, 0.0, 0.1793], ["Si", 0.0027, 0.75, 0.1793], ["Ge", 0.2472, 0.5, 0.1793], ["Si", 0.5027, 0.25, 0.1793], ["Ge", 0.7472, 0.0, 0.1793], ["Si", 0.5027, 0.75, 0.1793], ["Ge", 0.7472, 0.5, 0.1793], ["Si", 0.1223, 0.125, 0.1345], ["Ge", 0.3778, 0.375, 0.1345], ["Si", 0.1223, 0.625, 0.1345], ["Ge", 0.3778, 0.875, 0.1345], ["Si", 0.6223, 0.125, 0.1345], ["Ge", 0.8778, 0.375, 0.1345], ["Si", 0.6223, 0.625, 0.1345], ["Ge", 0.8778, 0.875, 0.1345], ["Si", 0.0055, 0.9983, 0.0897], ["Ge", 0.2463, 0.2504, 0.0878], ["Si", 0.9996, 0.5021, 0.0887], ["Ge", 0.2466, 0.7524, 0.0862], ["Si", 0.4966, 0.0027, 0.0862], ["Ge", 0.7421, 0.259, 0.0889], ["Si", 0.5032, 0.5014, 0.0885], ["Ge", 0.738, 0.7583, 0.0883], ["Si", 0.1119, 0.3698, 0.0429], ["Ge", 0.3838, 0.1402, 0.0388], ["Si", 0.1224, 0.8823, 0.04], ["Ge", 0.3782, 0.6206, 0.0421], ["Si", 0.6227, 0.3869, 0.0396], ["Ge", 0.8769, 0.1276, 0.0504], ["Si", 0.6055, 0.8725, 0.0384], ["Ge", 0.8792, 0.6405, 0.047], ["Si", 0.9927, 0.2338, 0.9988], ["Ge", 0.2192, 0.0465, 0.9951], ["Si", 0.0037, 0.7488, 0.998], ["Ge", 0.2645, 0.4691, 0.9988], ["Si", 0.5126, 0.263, 0.9905], ["Ge", 0.7339, 0.026, 0.0044], ["Si", 0.4991, 0.7252, 0.99], ["Ge", 0.7369, 0.5461, 0.9967], ["Y", 0.4493, 0.8607, 0.8237], ["O", 0.0113, 0.661, 0.7994], ["O", 0.7864, 0.2339, 0.6452], ["Y", 0.002, 0.4982, 0.9381], ["O", 0.0949, 0.0944, 0.593], ["O", 0.5854, 0.9877, 0.8597], ["O", 0.7398, 0.0452, 0.6829], ["O", 0.6273, 0.1022, 0.4625], ["O", 0.5327, 0.1666, 0.7691], ["Y", 0.6171, 0.8697, 0.6189], ["O", 0.5318, 0.3768, 0.8209], ["O", 0.7927, 0.2784, 0.7404], ["Y", 0.3712, 0.3698, 0.909], ["Y", 0.838, 0.7005, 0.6734], ["Y", 0.6083, 0.3415, 0.7478], ["Y", 0.1433, 0.0747, 0.7948], ["O", 0.0363, 0.2165, 0.8309], ["O", 0.0981, 0.3128, 0.5792], ["O", 0.9677, 0.6147, 0.5593], ["P", 0.0974, 0.3258, 0.8526], ["Y", 0.8015, 0.9547, 0.7457], ["O", 0.4164, 0.7449, 0.9486], ["Y", 0.6274, 0.4403, 0.5513], ["O", 0.3867, 0.5343, 0.879], ["O", 0.8423, 0.6434, 0.8499], ["O", 0.7413, 0.7693, 0.7357], ["O", 0.3047, 0.5881, 0.5849], ["O", 0.0721, 0.4028, 0.7336], ["O", 0.4768, 0.7319, 0.5845], ["O", 0.635, 0.1542, 0.9902], ["O", 0.8076, 0.0663, 0.868], ["O", 0.513, 0.5112, 0.6026], ["O", 0.5806, 0.2253, 0.6819], ["P", 0.1706, 0.3868, 0.7672], ["O", 0.5861, 0.5454, 0.7531], ["O", 0.859, 0.9022, 0.4718], ["O", 0.8394, 0.8639, 0.6128], ["O", 0.7471, 0.416, 0.8072], ["O", 0.046, 0.0647, 0.496], ["Y", 0.1599, 0.6614, 0.5446], ["O", 0.5735, 0.2668, 0.5521], ["O", 0.0288, 0.2291, 0.6513], ["O", 0.1534, 0.0295, 0.8678], ["O", 0.0878, 0.1362, 0.9774], ["O", 0.7833, 0.2462, 0.4961], ["O", 0.9535, 0.8779, 0.7007], ["O", 0.8958, 0.5302, 0.6311], ["Y", 0.8346, 0.7988, 0.5454], ["O", 0.2203, 0.4825, 0.9422], ["Y", 0.5193, 0.7695, 0.5145], ["P", 0.6548, 0.3875, 0.844], ["O", 0.3365, 0.8984, 0.8814], ["P", 0.0934, 0.8752, 0.7065], ["O", 0.1345, 0.6038, 0.4683], ["O", 0.2539, 0.2232, 0.6313], ["O", 0.2155, 0.2584, 0.7698], ["O", 0.6577, 0.7188, 0.6573], ["O", 0.1691, 0.8124, 0.5863], ["Y", 0.9091, 0.371, 0.692], ["O", 0.3699, 0.3831, 0.4611], ["O", 0.1312, 0.8983, 0.7541], ["O", 0.5327, 0.9438, 0.7558], ["Y", 0.6848, 0.6678, 0.8964], ["Y", 0.4426, 0.572, 0.811], ["O", 0.1456, 0.8661, 0.9225], ["O", 0.3938, 0.727, 0.7612], ["Y", 0.9151, 0.0486, 0.6276], ["O", 0.1428, 0.7471, 0.6966], ["O", 0.705, 0.7265, 0.4902], ["Y", 0.6716, 0.1122, 0.5399], ["Y", 0.7368, 0.2109, 0.9293], ["P", 0.4515, 0.0596, 0.7575], ["Y", 0.2001, 0.6933, 0.7702], ["O", 0.2983, 0.7551, 0.5006], ["O", 0.9812, 0.8262, 0.8534], ["O", 0.382, 0.0853, 0.716], ["O", 0.2659, 0.488, 0.7644], ["O", 0.8094, 0.542, 0.945], ["O", 0.4641, 0.9353, 0.4822], ["O", 0.0057, 0.3767, 0.883], ["Y", 0.1971, 0.9704, 0.5499], ["O", 0.286, 0.7096, 0.8327], ["O", 0.9161, 0.815, 0.9645], ["O", 0.6212, 0.6513, 0.9724], ["O", 0.9952, 0.4098, 0.4868], ["O", 0.2756, 0.0441, 0.9389], ["O", 0.847, 0.5431, 0.7173], ["Y", 0.2654, 0.6787, 0.9033], ["O", 0.7532, 0.8591, 0.89], ["O", 0.1095, 0.4194, 0.8139], ["O", 0.8068, 0.04, 0.9529], ["O", 0.7019, 0.265, 0.86], ["P", 0.1253, 0.2221, 0.615], ["O", 0.7498, 0.9214, 0.8109], ["Y", 0.2901, 0.8299, 0.6409], ["O", 0.5304, 0.5409, 0.496], ["P", 0.2288, 0.961, 0.9015], ["O", 0.3998, 0.6534, 0.6548], ["O", 0.0539, 0.6261, 0.8812], ["O", 0.0437, 0.8378, 0.5135], ["P", 0.7183, 0.9588, 0.857], ["O", 0.6506, 0.8963, 0.5491], ["O", 0.7539, 0.6184, 0.5735], ["P", 0.9751, 0.6909, 0.8466], ["Y", 0.8504, 0.2112, 0.8063], ["O", 0.3814, 0.3591, 0.9825], ["O", 0.8535, 0.1087, 0.5666], ["O", 0.2203, 0.2947, 0.8698], ["P", 0.868, 0.5403, 0.5824], ["O", 0.4673, 0.8979, 0.6643], ["O", 0.085, 0.6451, 0.9763], ["O", 0.1502, 0.9611, 0.6739], ["O", 0.9099, 0.3009, 0.9624], ["P", 0.6807, 0.1554, 0.659], ["Y", 0.7691, 0.6103, 0.7768], ["Y", 0.5365, 0.747, 0.7135], ["O", 0.9439, 0.0718, 0.7725], ["P", 0.425, 0.6136, 0.6078], ["O", 0.5419, 0.2806, 0.9374], ["Y", 0.9432, 0.934, 0.9122], ["Y", 0.9622, 0.2491, 0.5289], ["O", 0.3395, 0.9876, 0.5963], ["Y", 0.4095, 0.1039, 0.6471], ["O", 0.6154, 0.0904, 0.6199], ["O", 0.6489, 0.4781, 0.8799], ["O", 0.5718, 0.7038, 0.8375], ["O", 0.3546, 0.0298, 0.793], ["O", 0.8398, 0.4164, 0.5628]]}, "structure_after_r2scan": {"lattice_angstrom": [[11.106, 0.0, 0.0], [0.0, 11.106, 0.0], [0.0, 0.0, 30.962]], "sites_fractional": [["Si", 0.9992, 0.9224, 0.4771], ["Ge", 0.2555, 0.2576, 0.4612], ["Si", 0.0367, 0.4945, 0.4502], ["Ge", 0.2348, 0.7255, 0.4484], ["Si", 0.5141, 0.0111, 0.446], ["Ge", 0.7284, 0.2199, 0.447], ["Si", 0.4762, 0.4723, 0.455], ["Ge", 0.7682, 0.7749, 0.4434], ["Si", 0.1374, 0.3653, 0.4029], ["Ge", 0.3721, 0.1316, 0.4071], ["Si", 0.1094, 0.8743, 0.4092], ["Ge", 0.3862, 0.6179, 0.4046], ["Si", 0.6155, 0.3723, 0.4055], ["Ge", 0.8859, 0.1209, 0.4036], ["Si", 0.6223, 0.8794, 0.3998], ["Ge", 0.89, 0.6179, 0.4081], ["Si", 0.0059, 0.2515, 0.3592], ["Ge", 0.2452, 0.9996, 0.3626], ["Si", 0.0021, 0.7469, 0.3604], ["Ge", 0.2492, 0.4994, 0.3588], ["Si", 0.4992, 0.246, 0.3597], ["Ge", 0.7525, 0.0042, 0.3582], ["Si", 0.503, 0.7482, 0.3586], ["Ge", 0.7482, 0.5002, 0.3622], ["Si", 0.1223, 0.125, 0.3139], ["Ge", 0.3778, 0.375, 0.3139], ["Si", 0.1223, 0.625, 0.3139], ["Ge", 0.3778, 0.875, 0.3139], ["Si", 0.6223, 0.125, 0.3139], ["Ge", 0.8778, 0.375, 0.3139], ["Si", 0.6223, 0.625, 0.3139], ["Ge", 0.8778, 0.875, 0.3139], ["Si", 0.0027, 0.0, 0.269], ["Ge", 0.2472, 0.25, 0.269], ["Si", 0.0027, 0.5, 0.269], ["Ge", 0.2472, 0.75, 0.269], ["Si", 0.5027, 0.0, 0.269], ["Ge", 0.7472, 0.25, 0.269], ["Si", 0.5027, 0.5, 0.269], ["Ge", 0.7472, 0.75, 0.269], ["Si", 0.1223, 0.375, 0.2242], ["Ge", 0.3778, 0.125, 0.2242], ["Si", 0.1223, 0.875, 0.2242], ["Ge", 0.3778, 0.625, 0.2242], ["Si", 0.6223, 0.375, 0.2242], ["Ge", 0.8778, 0.125, 0.2242], ["Si", 0.6223, 0.875, 0.2242], ["Ge", 0.8778, 0.625, 0.2242], ["Si", 0.0027, 0.25, 0.1793], ["Ge", 0.2472, 0.0, 0.1793], ["Si", 0.0027, 0.75, 0.1793], ["Ge", 0.2472, 0.5, 0.1793], ["Si", 0.5027, 0.25, 0.1793], ["Ge", 0.7472, 0.0, 0.1793], ["Si", 0.5027, 0.75, 0.1793], ["Ge", 0.7472, 0.5, 0.1793], ["Si", 0.1223, 0.125, 0.1345], ["Ge", 0.3778, 0.375, 0.1345], ["Si", 0.1223, 0.625, 0.1345], ["Ge", 0.3778, 0.875, 0.1345], ["Si", 0.6223, 0.125, 0.1345], ["Ge", 0.8778, 0.375, 0.1345], ["Si", 0.6223, 0.625, 0.1345], ["Ge", 0.8778, 0.875, 0.1345], ["Si", 0.0061, 0.9965, 0.0904], ["Ge", 0.2494, 0.2475, 0.0892], ["Si", 0.9983, 0.5032, 0.0905], ["Ge", 0.2466, 0.7519, 0.0874], ["Si", 0.4989, 0.0001, 0.0862], ["Ge", 0.7439, 0.2556, 0.0896], ["Si", 0.5013, 0.5024, 0.09], ["Ge", 0.7365, 0.7601, 0.0888], ["Si", 0.1139, 0.3706, 0.0477], ["Ge", 0.3834, 0.1335, 0.0399], ["Si", 0.1212, 0.8778, 0.041], ["Ge", 0.3755, 0.6198, 0.0436], ["Si", 0.6199, 0.3837, 0.043], ["Ge", 0.8764, 0.1212, 0.0504], ["Si", 0.6088, 0.8736, 0.0364], ["Ge", 0.8786, 0.6405, 0.0491], ["Si", 0.002, 0.2342, 0.0052], ["Ge", 0.2206, 0.0384, 0.9971], ["Si", 0.9967, 0.7511, 0.9993], ["Ge", 0.2615, 0.4648, 0.0025], ["Si", 0.5065, 0.2637, 0.9951], ["Ge", 0.736, 0.0296, 0.0004], ["Si", 0.4983, 0.7214, 0.9925], ["Ge", 0.7351, 0.5397, 0.0025], ["Y", 0.4311, 0.837, 0.8216], ["O", 0.0103, 0.6444, 0.8018], ["O", 0.7969, 0.1863, 0.6511], ["Y", 0.001, 0.4856, 0.9396], ["O", 0.1022, 0.0764, 0.5925], ["O", 0.5806, 0.9347, 0.8536], ["O", 0.7227, 0.0056, 0.6893], ["O", 0.6207, 0.1022, 0.4655], ["O", 0.5241, 0.1557, 0.7703], ["Y", 0.6147, 0.8505, 0.6182], ["O", 0.4995, 0.3449, 0.8449], ["O", 0.7992, 0.2393, 0.7442], ["Y", 0.3601, 0.355, 0.9113], ["Y", 0.8049, 0.6472, 0.6812], ["Y", 0.6221, 0.3263, 0.7429], ["Y", 0.1258, 0.0516, 0.7965], ["O", 0.0147, 0.1868, 0.8371], ["O", 0.0963, 0.2962, 0.5794], ["O", 0.9678, 0.5966, 0.5656], ["P", 0.0629, 0.3074, 0.8554], ["Y", 0.7932, 0.9098, 0.7494], ["O", 0.4131, 0.7385, 0.9516], ["Y", 0.6249, 0.4225, 0.5522], ["O", 0.3868, 0.527, 0.8882], ["O", 0.8403, 0.6088, 0.8533], ["O", 0.7088, 0.7295, 0.7378], ["O", 0.3026, 0.5756, 0.5791], ["O", 0.0599, 0.3956, 0.7328], ["O", 0.4764, 0.7186, 0.5818], ["O", 0.6405, 0.1646, 0.9951], ["O", 0.8003, 0.008, 0.8567], ["O", 0.5063, 0.4995, 0.6026], ["O", 0.5864, 0.1993, 0.6821], ["P", 0.1427, 0.3678, 0.7704], ["O", 0.5546, 0.5017, 0.7632], ["O", 0.8524, 0.9014, 0.4703], ["O", 0.8301, 0.8543, 0.6115], ["O", 0.7078, 0.3694, 0.811], ["O", 0.0483, 0.0464, 0.4979], ["Y", 0.1514, 0.6489, 0.5434], ["O", 0.5721, 0.2495, 0.5613], ["O", 0.0319, 0.2087, 0.6511], ["O", 0.146, 0.015, 0.8695], ["O", 0.0996, 0.1419, 0.983], ["O", 0.7685, 0.2537, 0.5004], ["O", 0.9377, 0.8084, 0.7107], ["O", 0.8918, 0.5045, 0.6358], ["Y", 0.8325, 0.7795, 0.5466], ["O", 0.2115, 0.4761, 0.9468], ["Y", 0.5193, 0.7642, 0.5131], ["P", 0.6352, 0.3408, 0.8529], ["O", 0.3252, 0.8801, 0.8824], ["P", 0.0744, 0.8399, 0.7087], ["O", 0.1331, 0.6007, 0.4683], ["O", 0.2553, 0.2093, 0.6313], ["O", 0.1828, 0.2375, 0.7723], ["O", 0.639, 0.6987, 0.6582], ["O", 0.1653, 0.8014, 0.5848], ["Y", 0.9025, 0.3339, 0.6941], ["O", 0.3706, 0.3802, 0.4662], ["O", 0.1217, 0.8767, 0.7541], ["O", 0.5239, 0.9299, 0.7565], ["Y", 0.6776, 0.6277, 0.9008], ["Y", 0.4231, 0.5368, 0.8167], ["O", 0.1362, 0.8558, 0.9255], ["O", 0.3871, 0.7077, 0.7638], ["Y", 0.9244, 0.0273, 0.6244], ["O", 0.1497, 0.726, 0.6981], ["O", 0.7069, 0.7152, 0.4917], ["Y", 0.6705, 0.0995, 0.5426], ["Y", 0.7363, 0.2488, 0.9372], ["P", 0.4439, 0.0479, 0.7579], ["Y", 0.1929, 0.6712, 0.7721], ["O", 0.2845, 0.7638, 0.5019], ["O", 0.971, 0.7979, 0.8589], ["O", 0.3767, 0.0734, 0.7157], ["O", 0.2426, 0.4638, 0.7745], ["O", 0.8048, 0.5237, 0.9506], ["O", 0.458, 0.9381, 0.4861], ["O", 0.9661, 0.3554, 0.8848], ["Y", 0.2065, 0.9534, 0.5458], ["O", 0.2813, 0.6868, 0.8352], ["O", 0.9049, 0.8294, 0.9707], ["O", 0.6165, 0.638, 0.9765], ["O", 0.992, 0.4124, 0.489], ["O", 0.2709, 0.0316, 0.9399], ["O", 0.7813, 0.4801, 0.7189], ["Y", 0.2587, 0.6686, 0.9074], ["O", 0.7412, 0.8219, 0.8945], ["O", 0.0615, 0.3914, 0.8133], ["O", 0.8015, 0.0583, 0.9477], ["O", 0.6866, 0.2167, 0.8665], ["P", 0.1272, 0.2042, 0.6144], ["O", 0.743, 0.8312, 0.8121], ["Y", 0.2745, 0.8225, 0.6406], ["O", 0.5318, 0.5341, 0.498], ["P", 0.2206, 0.9466, 0.9033], ["O", 0.3835, 0.6461, 0.6504], ["O", 0.0545, 0.6001, 0.8818], ["O", 0.0263, 0.8173, 0.5138], ["P", 0.7122, 0.8997, 0.8539], ["O", 0.6477, 0.8837, 0.5489], ["O", 0.7531, 0.5992, 0.5785], ["P", 0.9698, 0.6642, 0.8487], ["Y", 0.83, 0.1729, 0.8103], ["O", 0.3721, 0.352, 0.9865], ["O", 0.8559, 0.1009, 0.5654], ["O", 0.1888, 0.3009, 0.8733], ["P", 0.8671, 0.5209, 0.5869], ["O", 0.457, 0.8863, 0.664], ["O", 0.0695, 0.6459, 0.9749], ["O", 0.0975, 0.9318, 0.6729], ["O", 0.9212, 0.3068, 0.97], ["P", 0.6829, 0.1168, 0.6628], ["Y", 0.7171, 0.5932, 0.7883], ["Y", 0.5137, 0.7445, 0.7113], ["O", 0.9293, 0.032, 0.7766], ["P", 0.4182, 0.6033, 0.6044], ["O", 0.532, 0.2789, 0.9423], ["Y", 0.9281, 0.9235, 0.9116], ["Y", 0.9586, 0.2451, 0.5292], ["O", 0.3355, 0.9758, 0.5967], ["Y", 0.4125, 0.0934, 0.6461], ["O", 0.621, 0.0617, 0.6215], ["O", 0.6716, 0.4266, 0.8894], ["O", 0.5761, 0.6496, 0.8385], ["O", 0.3461, 0.0137, 0.793], ["O", 0.8401, 0.3981, 0.5666]]}, "definitions": "The barrier for holes is the channel's valence edge less the insulator's, and that for electrons is the insulator's conduction edge less the channel's. By our own rule, the glass's valence edge passes over one filled level for every 20 anions, which in oxides usually puts it 0.2 to 0.7 eV under the highest, and with nitrogen can put it further. Its conduction edge passes over up to as many empty levels that are spread over fewer than ten atoms.", "run_times": ["r²SCAN and HSE06 on the channel's crystal in our DFT code (8 atoms): 40 s on 16 vCPUs (AMD EPYC).", "melt, quench and vibrations of the glass with PET-MAD, 6 runs (101 atoms): 1,452 to 2,289 s each on 4 vCPUs (AMD EPYC).", "r²SCAN relaxation of the glass in our DFT code, 6 runs (101 atoms): 129 to 437 s each on 16 vCPUs (AMD EPYC).", "levels of the glass in our DFT code, once with HSE06 and twice with dielectric-dependent PBE0, 6 runs (101 atoms): 184 to 382 s each on 16 vCPUs (AMD EPYC).", "melt and quench of the insulator on the channel with PET-MAD, 10 runs (216 atoms): 576 to 1,354 s each on 16 vCPUs (AMD EPYC, Intel Xeon).", "r²SCAN relaxation of the stack in our DFT code, 10 runs (216 atoms): 161 to 466 s each on 16 vCPUs (AMD EPYC, Intel Xeon)."]}